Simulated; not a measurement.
{"formula": "C14H10Cl4", "space_group": "P2_1", "property": "Bader charges", "method": {"name": "r²SCAN+rVV10, with Bader's analysis of the density", "program": "our DFT code", "known_error": "In our tests on over 100 crystals, our DFT code's and VASP's mean charges of an element differed by 0.01 e in the median, and by about 0.3 e at most, in perchlorates, where our DFT code's match a calculation with all the electrons."}, "notes": ["Sites are numbered by element in the order of the structure's list, and are given only where an element's atoms differ by 0.05 e or more.", "A Bader charge is not an oxidation state: in a salt it's usually smaller, and in an alloy it also counts how the atoms share the space.", "Our own script averages the atoms' charges, and gives any maximum of the density on a bond between two like atoms of a non-metal or metalloid to those atoms.", "The remaining notes are on the crystal's structure and ground state.", "In a crystal of molecules, the gap in r²SCAN+rVV10 was typically 35 to 45% narrower than by G₀W₀ in our tests."], "structure": {"cell": {"a": 6.086, "b": 11.929, "c": 9.336, "beta": 105.54}, "sites": [["C", "2a", 0.0103, 0, 0.0569], ["C", "2a", -0.0037, 0.6679, 0.2472], ["C", "2a", 0.0456, 0.0882, 0.2979], ["C", "2a", 0.0786, 0.9935, 0.9122], ["C", "2a", 0.08, 0.8737, 0.8554], ["C", "2a", 0.0781, 0.5685, 0.2023], ["C", "2a", 0.1166, 0.0748, 0.1692], ["C", "2a", 0.138, 0.5264, 0.6837], ["C", "2a", 0.1425, 0.743, 0.3401], ["C", "2a", 0.1732, 0.4385, 0.9207], ["C", "2a", 0.2478, 0.4516, 0.7939], ["C", "2a", 0.3095, 0.5435, 0.2568], ["C", "2a", 0.3729, 0.7176, 0.3882], ["C", "2a", 0.458, 0.6171, 0.35], ["H", "2a", 0.086, 0.333, 0.1734], ["H", "2a", 0.0788, 0.8217, 0.3703], ["H", "2a", 0.1307, 0.149, 0.3801], ["H", "2a", 0.1828, 0.1893, 0.7946], ["H", "2a", 0.196, 0.5379, 0.5845], ["H", "2a", 0.2528, 0.0247, 0.9318], ["H", "2a", 0.2606, 0.3786, 1.004], ["H", "2a", 0.3796, 0.4667, 0.2252], ["H", "2a", 0.3925, 0.4036, 0.7814], ["H", "2a", 0.3626, 0.097, 0.6101], ["Cl", "2a", 0.1746, 0.8727, 0.6898], ["Cl", "2a", 0.2631, 0.7866, 0.9924], ["Cl", "2a", 0.341, 0.1587, 0.1491], ["Cl", "2a", 0.4395, 0.3159, 0.5074]], "relaxed_in": "r²SCAN+rVV10", "starting_structure": "a measured one from the Crystallography Open Database"}, "values": {"mean_charges_e": {"C": 0.02, "H": 0.07, "Cl": -0.25}, "charges_of_unlike_sites_e": {"C1": 0.02, "C2": -0.02, "C3": 0.01, "C4": 0.08, "C5": 0.23, "C6": -0.01, "C7": 0.03, "C8": -0.02, "C9": 0.02, "C10": -0.03, "C11": -0.02, "C12": -0.04, "C13": 0.03, "C14": 0.0, "H1": 0.12, "H2": 0.09, "H3": 0.08, "H4": 0.06, "H5": 0.07, "H6": 0.06, "H7": 0.05, "H8": 0.06, "H9": 0.07, "H10": 0.08}, "mean_basin_volumes_Å3": {"C": 10.3, "H": 6.3, "Cl": 29.1}}, "ground_state": {"method": "r²SCAN+rVV10", "program": "our DFT code", "energy_above_hull_meV_per_atom": 177, "magnetic_order": "none"}, "run_times": {"this_property": ["Our DFT code, r²SCAN+rVV10 single point with Bader charges (56 atoms, 60 k-points): 37 s on 16 vCPUs (AMD EPYC)."]}}